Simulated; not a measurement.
{"formula": "Cr3RhIr4", "space_group": "I4/mmm", "property": "orbital make-up of the electronic states", "method": {"name": "r²SCAN, with Löwdin's projections of the states", "program": "our DFT code", "known_error": "In our tests on 61 crystals, our DFT code and VASP agreed within 0.05 eV on a centre and 1 point on a share nine times in ten, but another choice of orbitals often changes a share by 10 to 60% of itself, and typically moves a centre by 0.1 eV, or by 0.3 for an early metal's d and 0.7 for a metal's p."}, "notes": ["Our DFT code projects the states on free atoms' orbitals, made orthogonal by Löwdin's method, and our own script averages over energy, so counts and shares are approximate.", "A shell's centre is the mean energy of the middle 80% of its filled states, over all its element's atoms, and its marks are the means around their 10% and 90% points. Its count includes its share of the bonds, so a formally empty shell has one too.", "Energies are from the Fermi level, and states are counted down to −12 eV, or −17 for Cr 3d. A shell may have gaps between its marks, so its centre is a mean and needn't be a level. Weight in a distant band can pull a mark far out, and the centre too.", "Densities of states are of both spins, and are converged to about 5%, except beside narrow peaks and in dips. Those at the Fermi level are averaged over about 0.1 eV, so beside a steep edge they take in its tail.", "The rest of the states lies in shells that aren't named, such as most elements' outer s, or in no orbital, as between the atoms. Most metals' empty p shells aren't projected on, so their neighbours' counts and shares take in part of that weight.", "These states are calculated without spin–orbit coupling, which would split Ir 5d.", "The remaining notes are on the crystal's structure and ground state.", "r²SCAN can give a metal moments that are too large, or that the real one lacks, and can choose the wrong order.", "r²SCAN's large moments on Cr made several metals' volumes over 5% too large in our tests."], "structure": {"cell": {"a": 3.806, "c": 15.09}, "sites": [["Cr", "2a", 0, 0, 0], ["Cr", "4e", 0, 0, 0.2485], ["Rh", "2b", 0, 0, 0.5], ["Ir", "8g", 0, 0.5, 0.1256]], "relaxed_in": "r²SCAN", "starting_structure": "a calculated one from the Alexandria database"}, "values": {"filled_shells": {"Cr 3d": {"electrons_per_atom": 5.0, "centre_eV": -2.14, "lower_mark_eV": -5.1, "upper_mark_eV": -0.5}, "Rh 4d": {"electrons_per_atom": 8.2, "centre_eV": -3.37, "lower_mark_eV": -5.8, "upper_mark_eV": -1.0}, "Ir 5d": {"electrons_per_atom": 7.9, "centre_eV": -3.4, "lower_mark_eV": -5.7, "upper_mark_eV": -0.9}}, "states_at_the_fermi_level_per_eV_per_atom": 0.73, "mean_states_per_eV_per_atom_in_ranges_from_the_fermi_level": {"−1.5 to 0 eV": 1.24, "−0.3 to 0 eV": 0.9, "0 to 0.3 eV": 0.65, "0 to 1.5 eV": 0.72}, "shares_at_the_fermi_level_percent": {"Ir 5d": 42, "Cr 3d": 37, "Rh 4d": 10, "the rest": 11}, "states_at_the_fermi_level_per_eV_per_atom_of_its_element": {"Cr 3d": 0.72, "Rh 4d": 0.56, "Ir 5d": 0.61}}, "ground_state": {"method": "r²SCAN", "program": "our DFT code", "energy_above_hull_meV_per_atom": 0, "magnetic_order": "antiferromagnetic"}, "notes_on_the_results": {"notes": ["Within 1.5 eV of the Fermi level the density of states, per eV and atom and averaged over about 0.1 eV, is highest (1.55) at −1.15 eV. Within 1.5 eV of the Fermi level it is lowest (0.63) at +0.15 eV."]}, "run_times": {"this_property": ["Our DFT code, r²SCAN single point with density of states (16 atoms, 243 k-points, 1,445-point k-mesh for the density of states, spin-polarised): 41 s on 16 vCPUs (AMD EPYC)."]}}